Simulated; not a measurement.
{"formula": "Zn0.875Mg0.125Al2O4", "space_group": "Fd-3m", "property": "random alloy", "of": {"alloy": "Zn1-xMgxAl2O4", "x": 0.125}, "method": {"name": "r²SCAN on a special quasirandom cell of 112 atoms, at 0 K and without the entropy of mixing; the gap is HSE06's without spin–orbit coupling, self-consistent on one k-point, plus what a dense mesh adds in the end members, and with degenerate band edges averaged", "program": "The DFT code, and icet 4.0 for the arrangement"}, "notes": ["In our tests two codes' mixing energies differed by up to 1.3 meV per atom, which here would be 0.08 eV in the interaction parameter.", "The cell holds only 2 Mg atoms, so it is a rough stand-in for a random alloy, above all for the bowing.", "The distances are means over each shared site's 4 nearest atoms.", "The formation energy is relative to hcp Zn, hcp Mg, fcc Al and O₂ molecules.", "Our list of phases has no other structure of this formula, so none was compared."], "caution": "Some of these results are doubtful; see the notes after them.", "structure": {"origin_choice": 2, "cell": {"a": 8.08}, "sites": [[{"Zn": 0.875, "Mg": 0.125}, "8a", 0.125, 0.125, 0.125], ["Al", "16d", 0.5, 0.5, 0.5], ["O", "32e", 0.264, 0.264, 0.264]], "relaxed_in": "r²SCAN", "starting_structure": "one between the relaxed ZnAl2O4 and MgAl2O4, both begun in the structure of ZnAl2O4, which is a measured one from the Crystallography Open Database"}, "values": {"band_gap_eV": 6.1, "band_gap_with_spin_orbit_eV": 6.1, "gap_type": null, "valence_top_at": "Γ", "conduction_bottom_at": "Γ", "bowing_at_this_x_eV": 0.35, "end_members_gaps_in_this_structure_eV": {"ZnAl2O4": 5.99, "MgAl2O4": 7.18}, "mixing_energy_meV_per_atom": -0.4, "interaction_parameter_eV_per_shared_site": -0.023, "formation_energy_eV_per_atom": -2.941, "density_g_per_cm3": 4.49, "volume_Å3_per_atom": 9.42, "volume_above_vegards_law_percent": 0.0, "mean_nearest_neighbour_distances_Å": {"Zn–O": 1.95, "Mg–O": 1.94}}, "ground_state": {"method": "r²SCAN", "program": "dft", "energy_above_hull_meV_per_atom": 0}, "notes_on_the_results": {"notes": ["The direct and indirect gaps are too close to tell which is the smaller.", "The structure is the supercell's average, in ZnAl2O4's symmetry, and the atoms lie up to 0.01 Å from its sites. A learned potential took the relaxation's first steps, and DFT finished it."], "on_the_method": {"known_error": "In our tests on 19 crystals other than halides to which it gave over 6 eV, HSE06 missed the measured gap, mostly an edge of absorption, by 0.65 eV on average, and was usually too narrow."}}, "run_times": {"this_property": ["r²SCAN single point, 6 runs (14 atoms): from 4 s (4×4×4 k-mesh, spin-polarised) to 17 s (4×4×4 k-mesh) on 4 vCPUs, summing to 48 s.", "r²SCAN relaxation, 2 runs (14 atoms, 4×4×4 k-mesh, 5 steps): 6 to 11 s each on 4 vCPUs.", "r²SCAN relaxation (112 atoms, 2×2×2 k-mesh, 3 steps): 37 s on 16 vCPUs (AMD EPYC).", "r²SCAN single point with band energies, 6 runs (14 atoms): from 4 s (4×4×4 k-mesh, bands at 32 k-points) to 15 s (2×2×2 k-mesh, bands at 2 k-points) on 4 vCPUs, summing to 44 s.", "r²SCAN single point with band energies (112 atoms, 1 k-point, bands at 13 k-points): 49 s on 16 vCPUs (AMD EPYC).", "The learned potential PET-MAD, first guess at the structure, which DFT may not use (14 atoms): 21 s on 4 vCPUs (AMD EPYC).", "The learned potential PET-MAD, relaxations of the shaken end members, with the choice of their supercell (112 atoms): 92 s on 4 vCPUs (AMD EPYC).", "HSE06 single point with band energies, 4 runs (14 atoms, bands at 2 k-points): from 10 s to 19 s (both of those: 4×4×4 k-mesh) on 16 vCPUs (AMD EPYC), summing to 55 s.", "icet and the learned potential PET-MAD, search for a special quasirandom structure, and its relaxation to start DFT from (112 atoms): 28 s on 4 vCPUs (Intel Xeon).", "r²SCAN+SOC single point with band energies, 2 runs (14 atoms, 2×2×2 k-mesh, bands at 2 k-points): 8 to 29 s each on 4 vCPUs (AMD EPYC).", "HSE06 single point with unfolded bands (112 atoms, 1 k-point, bands at 2 k-points): 6.6 min on 16 vCPUs (AMD EPYC).", "Together these used 2.7 vCPU-hours.", "Its runs, timed or not, include those on its pure end members."]}}